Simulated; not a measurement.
{"material": "amorphous Si₆₅Al₃₅ oxide", "family": "silicate glasses and oxynitrides", "design": {"base": "Al", "second": "Si", "second_percent": 65, "third": null, "third_percent": 0, "fourth": null, "fourth_percent": 0, "nitrogen": 0}, "nominal_atomic_percent": {"Al": 12.39, "O": 64.6, "Si": 23.01}, "method": "One cell of this glass, which learned potentials quenched from the melt and DFT then relaxed. One cell's values scatter about the glass's. Springs kept the hot anions from pairing. So fast a quench leaves more disorder than a real glass has, and the composition may really crystallise or unmix. VASP then calculated the cells in r²SCAN+rVV10 at one k-point, without spin. A cell counts as relaxed if no force is over 0.15 eV/Å. A learned potential proposes how the ions follow a strain or a field, and directions in which it slides are pinned. That can leave one cell's modulus a fifth too high. The moduli are Voigt's averages, an upper bound. Neighbours are counted within 1.32 times the cation's usual distance to its three nearest anions, and their means are over the cations. The mean bond length averages each kind of bond's median. The formation energy is from the elements' crystals and molecules, whose runs had their own cutoff and k-meshes, with no correction. The electrons' responses are plain r²SCAN's. The spectrum is of independent electrons on a finer mesh, with the empty bands raised by HSE06's shift. Tauc's line is fitted where α is 30,000 to 200,000 per cm, and no gap is given where it ends well below the cells' lowest transitions. The index is at 633 nm, from ε∞ in a finite field, with that spectrum's dispersion.", "check_against_measurements": {"summary": "Against measurements on dense films and bulk glasses of oxides and oxynitrides, this method's mean error, and its root-mean-square error in a change, were: density 1% low and 5% (45 cases); Young's modulus 18% low and 21% (29 cases); index 1% high and 3% (34 cases); dielectric constant κ 3% low and 37% (76 cases); Tauc gap 13% low and 23% (31 cases, and 1 with no value). Over amorphous materials of all sorts, they were 1% high and 2% for 50 bond lengths, and 1% high and 13% for 53 coordination numbers. No formation energy or thermal conductivity was compared.", "properties": {"density": {"bar": "met", "least_change_taken_as_resolved": "12%"}, "Young's modulus": {"bar": "missed, with an error in a change of 21% (23% among films), against a bar of 11% and 64% for predicting no change", "least_change_taken_as_resolved": "26%"}, "refractive index": {"bar": "missed, with an error in a change of 4.1% among films, against a bar of 3.5% and 19% for predicting no change", "least_change_taken_as_resolved": "7%"}, "dielectric constant κ": {"bar": "missed, with an error in a change of 37% (45% among films), against a bar of 15% and 90% for predicting no change", "least_change_taken_as_resolved": "57%"}, "Tauc gap": {"bar": "missed, with an error in a change of 23%, against a bar of 9% and 39% for predicting no change", "least_change_taken_as_resolved": "26%"}, "mean bond length": {"bar": "missed, with an error in a change of 2.7% among films, against a bar of 2% and 22% for predicting no change", "least_change_taken_as_resolved": "4%"}, "mean coordination number": {"bar": "missed, with an error in a change of 13% (15% among films), against a bar of 10% and 69% for predicting no change", "least_change_taken_as_resolved": "17%"}}}, "atoms_in_the_cell": {"Al": 12, "O": 62, "Si": 22}, "density_g_per_cm3": 2.455, "youngs_modulus_gpa": 82.631, "mean_coordination": 4.088, "mean_bond_length_angstrom": 1.684, "formation_energy_ev_per_atom": -3.017, "static_dielectric_constant": 4.634, "refractive_index": 1.521, "tauc_gap_ev": 6.599, "bulk_modulus_gpa": 46.971, "shear_modulus_gpa": 34.236, "electronic_dielectric_constant": 2.286, "hse06_gap_between_levels_at_gamma_ev": 6.252, "failures": [], "structure_from_the_learned_potential": {"cubic_cell_side_angstrom": 10.963, "positions_angstrom": {"Al": [[5.752, 1.152, 9.631], [3.016, 7.287, 2.825], [9.216, 5.752, 8.467], [8.983, 7.46, 6.798], [8.289, 0.855, 3.314], [6.024, 6.518, 1.295], [7.243, 10.17, 0.941], [0.409, 4.038, 4.825], [7.846, 7.765, 10.252], [2.73, 2.037, 0.221], [4.217, 10.785, 0.546], [0.519, 5.712, 2.084]], "O": [[0.05, 7.055, 3.003], [8.74, 4.078, 1.511], [4.536, 7.832, 6.666], [6.763, 9.135, 2.203], [5.431, 3.838, 3.655], [0.458, 0.465, 6.113], [1.372, 2.624, 4.837], [9.911, 2.459, 9.339], [2.701, 0.604, 1.397], [2.114, 5.776, 7.808], [4.93, 10.464, 6.318], [9.679, 9.373, 6.537], [10.735, 9.257, 1.478], [8.933, 4.824, 9.827], [4.23, 1.385, 10.566], [1.434, 1.906, 10.075], [9.444, 2.134, 3.291], [7.629, 4.256, 4.832], [4.762, 5.453, 0.714], [5.457, 1.948, 5.515], [9.251, 0.654, 7.693], [8.107, 3.054, 7.356], [5.774, 6.008, 5.26], [5.436, 9.238, 8.659], [9.998, 3.84, 5.825], [2.928, 3.502, 1.062], [8.296, 5.6, 6.965], [8.516, 9.3, 10.913], [2.334, 5.896, 1.916], [6.687, 5.954, 2.806], [5.079, 1.394, 8.072], [6.677, 1.454, 3.19], [7.43, 1.572, 9.453], [8.493, 7.436, 8.654], [10.418, 0.246, 10.652], [4.404, 10.269, 2.503], [2.403, 5.433, 10.372], [3.82, 9.262, 10.803], [2.158, 0.189, 4.109], [10.51, 6.504, 7.443], [10.718, 2.506, 0.976], [0.013, 4.24, 3.002], [4.069, 1.744, 3.306], [2.013, 8.701, 2.714], [1.57, 7.826, 9.276], [10.634, 9.35, 4.07], [7.906, 6.45, 0.51], [0.427, 9.983, 8.295], [10.552, 5.751, 0.635], [6.115, 7.831, 10.718], [1.378, 8.017, 6.645], [4.642, 7.677, 2.098], [8.642, 0.065, 1.653], [1.046, 5.568, 5.38], [3.427, 6.865, 4.431], [5.986, 10.857, 0.042], [3.002, 9.62, 7.887], [4.055, 7.078, 9.274], [3.01, 1.281, 6.377], [8.566, 7.824, 5.142], [8.382, 10.542, 4.473], [5.433, 8.573, 4.418]], "Si": [[8.492, 4.141, 6.187], [5.348, 8.939, 2.88], [6.407, 5.056, 4.094], [3.231, 5.02, 0.754], [9.925, 3.183, 2.211], [4.786, 8.376, 9.898], [3.219, 0.452, 2.945], [9.746, 10.202, 0.7], [0.413, 8.595, 2.849], [2.538, 6.505, 9.197], [1.07, 6.406, 6.716], [9.049, 5.242, 0.417], [4.489, 9.298, 7.318], [9.243, 9.28, 4.896], [5.484, 2.249, 3.918], [10.864, 1.819, 10.467], [1.737, 1.185, 5.383], [1.579, 8.883, 8.029], [4.612, 1.093, 6.594], [8.624, 1.965, 8.459], [10.457, 10.702, 7.18], [4.773, 7.264, 5.181]]}}, "structure_relaxed_by_dft": {"cubic_cell_side_angstrom": 10.936, "positions_angstrom": {"Al": [[5.751, 1.168, 9.629], [3.01, 7.274, 2.815], [9.194, 5.729, 8.437], [8.963, 7.442, 6.777], [8.257, 0.858, 3.303], [6.013, 6.504, 1.287], [7.233, 10.142, 0.935], [0.415, 4.03, 4.8], [7.833, 7.746, 10.218], [2.728, 2.035, 0.235], [4.211, 10.761, 0.549], [0.513, 5.706, 2.078]], "O": [[0.026, 7.047, 2.991], [8.711, 4.061, 1.508], [4.494, 7.816, 6.655], [6.761, 9.113, 2.201], [5.396, 3.841, 3.634], [0.453, 0.464, 6.12], [1.363, 2.608, 4.81], [9.917, 2.468, 9.281], [2.684, 0.594, 1.397], [2.13, 5.758, 7.769], [4.915, 10.445, 6.292], [9.649, 9.34, 6.521], [10.727, 9.248, 1.465], [8.898, 4.795, 9.794], [4.241, 1.408, 10.574], [1.455, 1.895, 10.037], [9.43, 2.12, 3.284], [7.606, 4.23, 4.803], [4.753, 5.428, 0.721], [5.451, 1.959, 5.502], [9.202, 0.635, 7.687], [8.083, 3.037, 7.325], [5.758, 5.985, 5.261], [5.434, 9.209, 8.632], [9.978, 3.833, 5.8], [2.893, 3.491, 1.096], [8.279, 5.587, 6.931], [8.504, 9.276, 10.879], [2.32, 5.894, 1.907], [6.678, 5.956, 2.801], [5.082, 1.385, 8.067], [6.646, 1.458, 3.161], [7.424, 1.602, 9.466], [8.476, 7.415, 8.623], [10.386, 0.26, 10.607], [4.403, 10.247, 2.498], [2.4, 5.396, 10.341], [3.808, 9.239, 10.778], [2.145, 0.164, 4.119], [10.491, 6.483, 7.418], [10.704, 2.507, 0.962], [0.017, 4.231, 2.987], [4.037, 1.734, 3.314], [2.011, 8.689, 2.723], [1.57, 7.792, 9.261], [10.595, 9.347, 4.056], [7.89, 6.434, 0.507], [0.409, 9.947, 8.298], [10.534, 5.723, 0.623], [6.107, 7.814, 10.704], [1.379, 8.009, 6.627], [4.632, 7.658, 2.089], [8.625, 0.069, 1.65], [1.054, 5.558, 5.346], [3.411, 6.834, 4.417], [5.977, 10.819, 0.03], [2.991, 9.615, 7.89], [4.058, 7.049, 9.257], [3.005, 1.289, 6.37], [8.536, 7.799, 5.12], [8.339, 10.529, 4.474], [5.417, 8.543, 4.415]], "Si": [[8.468, 4.126, 6.159], [5.345, 8.914, 2.878], [6.388, 5.048, 4.081], [3.219, 5.002, 0.763], [9.904, 3.172, 2.202], [4.78, 8.354, 9.876], [3.199, 0.434, 2.948], [9.729, 10.186, 0.689], [0.408, 8.585, 2.843], [2.544, 6.471, 9.169], [1.076, 6.393, 6.688], [9.024, 5.221, 0.409], [4.472, 9.286, 7.301], [9.202, 9.261, 4.88], [5.456, 2.252, 3.902], [10.855, 1.824, 10.423], [1.729, 1.178, 5.381], [1.575, 8.861, 8.023], [4.609, 1.102, 6.585], [8.603, 1.965, 8.442], [10.419, 10.667, 7.178], [4.751, 7.237, 5.179]]}}, "run_times": ["melt and quench on the learned potential PET-MAD-S 1.6, 3 runs (99 atoms): 3,892 to 4,091 s each on 4 vCPUs (AMD EPYC, Intel Xeon).", "r²SCAN+rVV10 relaxation in VASP, 6 runs (96 to 99 atoms): 202 to 366 s each on 16 vCPUs (AMD EPYC, Intel Xeon).", "r²SCAN response to a field in VASP, 4 runs (96 to 99 atoms): 764 to 1,531 s each on 16 vCPUs (AMD EPYC, Intel Xeon).", "r²SCAN+rVV10 force constants in VASP, 4 runs (96 to 99 atoms): 385 to 668 s each on 16 vCPUs (AMD EPYC, Intel Xeon).", "r²SCAN+rVV10 elastic constants in VASP, 6 runs (96 to 99 atoms): 527 to 1,109 s each on 16 vCPUs (AMD EPYC, Intel Xeon).", "HSE06 levels in VASP, 4 runs (96 to 99 atoms): 106 to 147 s each on 16 vCPUs (AMD EPYC, Intel Xeon).", "r²SCAN optical spectrum in VASP, 4 runs (96 to 99 atoms): 313 to 593 s each on 16 vCPUs (AMD EPYC, Intel Xeon).", "r²SCAN response to a field in VASP (again, by damped steps, as the Born charges had missed their sum rule) (99 atoms): 1,891 s on 16 vCPUs (AMD EPYC).", "melt and quench on the learned potential PET-MAD-S 1.6 (with VASP's single points, to correct its pressure), 3 runs (96 atoms): 5,797 to 6,787 s each on 4 vCPUs (AMD EPYC)."]}